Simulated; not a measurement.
{"formula": "SrMg2(PO4)2", "space_group": "P-3", "property": "effective masses", "method": {"name": "r²SCAN without spin–orbit coupling or phonons, as the bare bands' conductivity masses, averaged over each edge's carriers at 300 K", "program": "The DFT code and BoltzTraP2 26.3.1", "known_error": "We have no test on bands as narrow as its holes', whose masses depend strongly on the functional, and whose real carriers often hop as small polarons, while in our tests the electrons' masses of 12 semiconductors were 8% off HSE06's."}, "notes": ["A carrier's mass is the harmonic mean over directions.", "The distance to the next band is the least at one k-point, among the states within 0.1 eV of the edge.", "The remaining notes are on the crystal's structure and ground state.", "The gap in r²SCAN is typically 20 to 30% too narrow, by our tests."], "values": {"electron_mass_mₑ": 0.52, "electron_masses_by_direction_mₑ": {"in the ab plane": 0.51, "along c": 0.54}, "electron_density_of_states_mass_mₑ": 0.51, "effective_density_of_conduction_states_at_300_K_per_cm3": 9.2e+18, "conduction_bottom_at": "Γ", "distance_to_the_next_conduction_band_eV": 2.25, "hole_mass_mₑ": 9.4, "hole_masses_by_direction_mₑ": {"in the ab plane": 27, "along c": 4.1}, "hole_density_of_states_mass_mₑ": 19, "effective_density_of_valence_states_at_300_K_per_cm3": 2.1e+21, "valence_top_at": "Γ", "distance_to_the_next_valence_band_eV": 0.0}, "structure": {"cell": {"a": 5.234, "c": 7.845}, "sites": [["Sr", "1a", 0, 0, 0], ["Mg", "2d", "1/3", "2/3", 0.3038], ["P", "2d", "1/3", "2/3", 0.7367], ["O", "2d", "1/3", "2/3", 0.5442], ["O", "6g", 0.0373, 0.4122, 0.8051]], "relaxed_in": "r²SCAN", "starting_structure": "a calculated one, made by putting other elements into a structure from the Materials Project or the Crystallography Open Database and relaxing it with the learned potential PET-OMat"}, "ground_state": {"method": "r²SCAN", "program": "dft", "energy_above_hull_meV_per_atom": 24, "magnetic_order": "none"}, "notes_on_the_results": {"notes": ["Two bands meet at the valence top."]}, "run_times": {"this_property": ["r²SCAN single point with band energies (13 atoms, 48 k-points, bands at 68 k-points): 13 s on 4 vCPUs (AMD EPYC).", "r²SCAN single point with band energies, 4 runs (13 atoms, 48 k-points): from 8 s (bands at 135 k-points) to 16 s (bands at 320 k-points) on 16 vCPUs (AMD EPYC), summing to 48 s.", "BoltzTraP2, band interpolation and Boltzmann transport (13 atoms, 5 bands, 452 irreducible k-points): 7 s on 4 vCPUs (Intel Xeon).", "Together these used 14 vCPU-minutes."]}}